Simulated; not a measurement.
{"formula": "Zn7P10", "space_group": "Fdd2", "property": "point defect", "of": {"defect": "interstitial H"}, "method": {"name": "HSE06 supercell at one k-point, with the atoms held where r²SCAN left them after a search in PBEsol, and corrected for its size", "program": "VASP 6.6.1, with our DFT code for the band gap and the permittivities, and pydefect 0.10.1 for the correction"}, "notes": ["Charges from +1 to −1 were calculated, in a supercell of 102 atoms whose images lie 12.6 Å apart. There, at one mean-value k-point, away from Γ, VASP relaxed 13 defect structures with PBEsol, and then, with r²SCAN, the best at each charge that the defect held. A relaxation stops, often at its first step in the second functional, once it is predicted to gain under 4 meV more in the first or 8 meV in the second, and that gain is counted. One that runs out of steps may have up to 50 meV left. The size correction (after Kumagai and Oba) uses a static permittivity of 18 to 20 by axis.", "Only its likeliest places were calculated, so a lower one may have been missed. Only the nearest neighbours are listed, so longer bonds may be left out.", "The remaining notes are on the crystal's structure and ground state.", "The gap in r²SCAN is typically 20 to 30% too narrow, by our tests."], "values": {"host_band_gap_eV": 2.12, "stable_charges": [1, -1], "transition_levels": [{"charges": "+1/-1", "above_valence_band_eV": 1.55, "below_conduction_band_eV": 0.57}]}, "structure": {"cell": {"a": 21.507, "b": 26.074, "c": 4.36}, "sites": [["Zn", "8a", 0, 0, 0], ["Zn", "16b", 0.0002, 0.2019, 0.4709], ["Zn", "16b", 0.1117, 0.2896, 0.6666], ["Zn", "16b", 0.1204, 0.4226, 0.2698], ["P", "16b", 0.036, 0.1376, 0.821], ["P", "16b", 0.0416, 0.0611, 0.6375], ["P", "16b", 0.0439, 0.4402, 0.8615], ["P", "16b", 0.0497, 0.3696, 0.5967], ["P", "16b", 0.0798, 0.2482, 0.2149]], "relaxed_in": "r²SCAN", "starting_structure": "a calculated one from the Materials Cloud three-dimensional crystals database, as copied in the data set Massive Atomic Diversity"}, "ground_state": {"method": "r²SCAN", "program": "our DFT code", "energy_above_hull_meV_per_atom": 71, "magnetic_order": "none"}, "notes_on_the_results": {"notes": ["VASP then ran HSE06 on three of the defect's structures and on the perfect cell, with the atoms held. Those are the states that were stable in r²SCAN or might become so, and the hybrid hasn't tested any other charge. The valence-band top is the perfect cell's highest level, moved by r²SCAN's step from its k-point to the true top, and the gap of 2.1 eV is HSE06's by our DFT code.", "As the Fermi level rises through the gap, the defect's charge goes from +1 to −1. (+1/−1) lies 1.55 eV above the valence-band top and 0.57 eV below the conduction-band bottom. It takes more than one electron at once (negative U), and there the charge 0 lies 0.55 eV higher by a hydrogen-like estimate.", "Counting from the valence-band top, the study from r²SCAN's energies, in the same gap, has (+1/−1) at 1.54 eV.", "At a charge of +1, it has 1 P at 1.44 Å. At a charge of −1, it has 1 P at 1.46 Å."], "on_the_method": {"known_error": "This sort of defect wasn't checked systematically, but donors' levels deeper than 0.1 eV were 0.3 eV from measured ones on average, and anion vacancies' 0.5 eV."}}, "run_times": {"this_property": ["Our DFT code, r²SCAN single point (34 atoms, 24 k-points): 27 s on 4 vCPUs (AMD EPYC).", "Our DFT code, HSE06 single point with band energies (34 atoms, 24 k-points, bands at 4 k-points): 5.6 min on 32 vCPUs (AMD EPYC).", "Our DFT code, r²SCAN single point with band energies (34 atoms, 40 k-points, bands at 4 k-points): 17 s on 16 vCPUs (AMD EPYC).", "Our DFT code, r²SCAN DFPT Γ-point phonons, permittivity and Born charges with their ground state (34 atoms, 36 k-points, 243-point k-mesh for the density and further k-points of its own for the field's response): 6.6 min on 16 vCPUs (AMD EPYC).", "pydefect, finite-size charge corrections, 15 runs: 1 to 3 s each on 4 vCPUs (AMD EPYC), summing to 34 s.", "Its runs, timed or not, include those on the perfect crystal, and the semilocal search for the defect's structures."]}}